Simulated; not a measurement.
{"formula": "Mn3Al4", "space_group": "C2/m", "property": "altermagnetism and spin splitting", "method": {"name": "r²SCAN", "program": "dft", "known_error": "Its classing of a given order agreed with a second analysis for all 137 antiferromagnets in our tests, so it is as sure as the calculated order and structure."}, "notes": ["These values belong to the calculated collinear order, which may well not be the real one, and another order would have others.", "The remaining notes are on the crystal's structure and ground state.", "The crystal's structure is within 0.1 Å of space group Immm.", "r²SCAN can give a metal moments that are too large, or that the real one lacks, and can choose the wrong order.", "r²SCAN's large moments on Mn made several metals' volumes over 5% too large in our tests."], "caution": "The crystal's structure or ground state is in some doubt; see the notes after the results.", "structure": {"cell": {"a": 19.5, "b": 2.846, "c": 3.699, "beta": 100.58}, "sites": [["Mn", "2a", 0, 0, 0], ["Mn", "4i", 0.2849, 0, 0.2921], ["Al", "4i", 0.1453, 0, 0.1397], ["Al", "4i", 0.4305, 0, 0.4341]], "relaxed_in": "r²SCAN", "starting_structure": "a calculated one from the Alexandria database"}, "values": {"is_altermagnet": false, "largest_spin_moment_within_a_sphere_μB": 3.38}, "ground_state": {"method": "r²SCAN", "program": "dft", "energy_above_hull_meV_per_atom": 121, "magnetic_order": "antiferromagnetic", "kind_of_order_is_decided_in_this_method": false}, "notes_on_the_results": {"notes": ["In the calculated order, spins are opposed in all of the Mn2–Mn2 pairs at 2.65 Å and in none at 2.73 Å. An element's sites are numbered as they come in the structure. The real crystal's pattern can be another.", "It isn't an altermagnet, since a translation takes one spin's atoms to the other's, which makes the two spins' bands the same at every k-point. None of the orders that were searched is one.", "The remaining notes are on the crystal's structure and ground state.", "The crystal's relaxation began in space group I4/mmm with 7 atoms in the primitive cell, and didn't keep that symmetry.", "The magnetic order is undecided, since the lowest states are too close to rank with confidence."]}}